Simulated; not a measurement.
{"material": "P4/mmm TiAl(001) on Cmcm CaTi₂O₄(001)", "family": "joints between two conductors", "design": {"substrate": "CaTi2O4", "film": "TiAl", "fit": 1}, "method": "One abrupt interface between two stoichiometric slabs in vacuum, at 0 K, with the film strained to the substrate. Indices are on the axes of each space group's standard setting. Each crystal was relaxed beforehand in r²SCAN+rVV10 in VASP. The learned potential PET-MAD ranked its faces and endings, and with D3 chose the arrangement, and but for magnetic metals and some other magnets set the film's thinning and inner displacements and each slab's far face, which DFT holds as they are. r²SCAN+rVV10 in our DFT code (PAW, 480 eV, dipole correction) relaxed up to 6 Å on each side of the interface, and the same atoms of each slab alone, for up to three pairs of endings. The values are those of the pair with the highest work of separation less the cost of its two cuts, which is the potential's less what the bare slabs gain in DFT.", "check_against_measurements": {"summary": "The works were compared with published values for 30 pairs. The 6 pairs of solid elements, whose values rest on estimated surface energies, were 0.27 J/m² off (root mean square), but the 24 of a metal on a carbide, nitride or boride, mostly measured as liquid drops and then raised by 28% (the median by which the solid metals' calculated surface energies exceed their liquids' measured surface tensions), were 1.3 J/m² too high on average, and their differences hardly beat predicting none (1.15 against 1.26 J/m²). The work functions of 41 faces, nearly all of elements, were 0.31 eV off, and 0.11 eV too low on average. Works between other compounds, and the distance, are unchecked. About a fifth of the library was added after this comparison: most of its magnets, ordered alloys and semimetals, every crystal of over 24 atoms, and those with Pr, Nd or a noble gas.", "properties": {"work of separation": {"bar": "missed, with an error in a change of 1.18 J/m², against a bar of 0.45 and 1.44 for predicting no change", "least_change_taken_as_resolved": "1.45 J/m²"}, "contact potential": {"bar": "missed, with an error in a change of 0.41 eV, against a bar of 0.30 and 0.82 for predicting no change", "least_change_taken_as_resolved": "0.45 eV"}}}, "warnings": ["Nothing tests how far the two crystals would react in time, or whether this interface could be grown. Other faces, endings or oxygen contents can give very different values."], "substrate": {"formula": "CaTi2O4", "space_group": "Cmcm", "lattice_lengths_A": [3.07, 9.7, 10.027], "face": "(001)", "cells_in_the_ending": 1, "outer_planes_before_relaxing": "O, Ti at 0.4 Å, O at 1.1 Å, Ti at 1.7 Å", "on_the_relaxed_bare_face": "each element's outermost atom lies at a depth of 0.0 Å for O, 0.6 Å for Ti and 3.6 Å for Ca", "bare_work_function_eV": 2.86}, "film": {"formula": "TiAl", "space_group": "P4/mmm", "lattice_lengths_A": [2.806, 2.806, 4.061], "face": "(001)", "cells_in_the_ending": 1, "outer_planes_before_relaxing": "Ti, Al at 2.0 Å", "on_the_relaxed_bare_face": "each element's outermost atom lies at a depth of 0.0 Å for Ti and 1.9 Å for Al", "note": "The lattice lengths are the unstrained crystal's, and the bare levels the strained film's.", "bare_work_function_eV": 4.63}, "fit": "11 cells of TiAl(001) on 6 of CaTi₂O₄(001), with [310] along [510], in 89.3 Å² and 192 atoms; the film is strained by +2.6% and +0.5% in the plane and −1.7% along its normal", "values": {"work_of_separation_J_per_m2": 3.01, "shortest_distance_across_A": 1.9, "contact_potential_eV": 1.77}, "standard_errors": {}, "definitions": {"work_of_separation_J_per_m2": "The energy to part the interface into two relaxed slabs, with the film still strained.", "shortest_distance_across_A": "The shortest distance between an atom of the substrate and one of the film.", "contact_potential_eV": "The film's work function less the substrate's, on the bare faces that join."}, "search": ["the learned potential PET-MAD, with D3's dispersion, relaxed 32 placings of 4 pairs of endings, and has a work of separation of 2.95 J/m² for this one", "CaTi₂O₄ ends, before relaxing and in one cell of its face, in O, Ti at 0.4 Å, O at 1.1 Å, Ti at 1.7 Å", "TiAl ends, before relaxing and in one cell of its face, in Ti, Al at 2.0 Å"], "other_endings": ["in the same DFT with CaTi₂O₄ ending in CaO, O at 1.4 Å, Ti at 1.9 Å, O at 2.5 Å, which ranks 1.30 J/m² behind: contact potential +1.93 eV and work of separation 1.69 J/m², with a bare work function of 2.70 eV for CaTi₂O₄ and Ti–O nearest across (its joined cell's furthest atom, of Ti, moved 0.84 Å)", "in the same DFT with TiAl ending in Al, Ti at 2.0 Å, which ranks 1.32 J/m² behind: contact potential +1.29 eV and work of separation 1.71 J/m², with a bare work function of 4.14 eV for TiAl and Al–O nearest across (its joined cell's furthest atom, of O, moved 0.33 Å)"], "bonding": "shortest distance across 1.90 Å (Ti–O, the film's atom first); contacts within 1.17 times their covalent radii and 0.7 Å of both atoms' shortest: Ti–O 14.6 per nm² at 1.90–2.56 Å, Ti–Ti 5.6 per nm² at 2.53–2.88 Å", "structure": {"cell_A": [[7.675, 4.85, 0.0], [-3.07, 9.7, 0.0], [0.0, 0.0, 38.4]], "symbols": "Ca O O Ti O Ti O Ca O O Ti O Ti O Ca O O Ti O Ti O Ca O O Ti O Ti O Ca O O Ti O Ti O Ca O O Ti O Ti O Ca O O Ti O Ti O Ca O O Ti O Ti O Ca O O Ti O Ti O Ca O O Ti O Ti O Ca O O Ti O Ti O Ca O O Ti O Ti O Ca O O Ti O Ti O Ca O O Ti O Ti O Ca O O Ti O Ti O Ca O O Ti O Ti O Ca O O Ti O Ti O Ca O O Ti O Ti O Al Ti Al Ti Al Ti Al Ti Al Ti Al Ti Al Ti Al Ti Al Ti Al Ti Al Ti Al Ti Al Ti Al Ti Al Ti Al Ti Al Ti Al Ti Al Ti Al Ti Al Ti Al Ti Al Ti Al Ti Al Ti Al Ti Al Ti Al Ti Al Ti Al Ti Al Ti Al Ti Al Ti", "substrate_atoms": 126, "positions_from_the_learned_potential_A": [[1.54, 5.9, 6.73], [1.54, 9.2, 6.71], [0.0, 7.09, 7.97], [1.54, 8.5, 8.42], [-1.53, 4.85, 9.11], [0.0, 6.06, 9.75], [1.54, 7.44, 10.15], [-0.0, 8.53, 11.58], [0.0, 5.44, 11.58], [1.54, 7.44, 13.02], [-0.0, 6.05, 13.45], [-1.54, 4.85, 14.09], [1.54, 8.5, 14.73], [-0.0, 7.11, 15.16], [1.54, 6.0, 16.61], [1.53, 9.12, 16.59], [0.03, 7.19, 18.01], [1.53, 8.46, 18.5], [-1.54, 4.96, 18.8], [0.06, 6.02, 19.7], [1.59, 7.45, 20.3], [3.07, 10.74, 6.73], [6.14, 4.35, 6.71], [1.54, 11.94, 7.97], [3.07, 13.35, 8.42], [0.0, 9.7, 9.11], [1.54, 10.91, 9.75], [3.07, 12.29, 10.15], [4.61, 3.68, 11.58], [1.54, 10.29, 11.58], [3.07, 12.29, 13.02], [1.54, 10.9, 13.45], [-0.0, 9.7, 14.09], [3.07, 13.35, 14.73], [1.54, 11.96, 15.16], [3.05, 10.86, 16.6], [6.14, 4.28, 16.53], [1.49, 11.97, 18.03], [3.07, 13.32, 18.38], [-0.01, 9.73, 19.12], [1.47, 11.01, 19.9], [3.09, 12.33, 20.09], [0.0, 10.74, 6.73], [3.07, 4.35, 6.71], [1.54, 2.24, 7.97], [3.07, 3.65, 8.42], [-3.07, 9.7, 9.11], [1.54, 1.21, 9.75], [3.07, 2.59, 10.15], [1.54, 3.68, 11.58], [-1.54, 10.29, 11.58], [3.07, 2.59, 13.02], [1.54, 1.2, 13.45], [0.0, 0.0, 14.09], [3.07, 3.65, 14.73], [1.54, 2.26, 15.16], [-0.01, 10.85, 16.61], [3.08, 4.24, 16.54], [1.52, 2.32, 18.0], [3.06, 3.62, 18.46], [0.0, 0.02, 18.98], [1.5, 1.28, 19.74], [3.0, 2.75, 20.28], [4.61, 5.9, 6.73], [4.61, 9.2, 6.71], [3.07, 7.09, 7.97], [4.61, 8.5, 8.42], [1.54, 4.85, 9.11], [3.07, 6.06, 9.75], [4.61, 7.44, 10.15], [3.07, 8.53, 11.58], [3.07, 5.44, 11.58], [4.61, 7.44, 13.02], [3.07, 6.05, 13.45], [1.54, 4.85, 14.09], [4.61, 8.5, 14.73], [3.07, 7.11, 15.16], [4.59, 6.0, 16.58], [4.58, 9.13, 16.54], [3.07, 7.21, 17.98], [4.64, 8.5, 18.41], [1.59, 4.95, 18.8], [3.12, 6.11, 19.71], [4.61, 7.51, 20.15], [-1.53, 5.9, 6.73], [-1.53, 9.2, 6.71], [4.61, 11.94, 7.97], [-1.53, 8.5, 8.42], [3.07, 9.7, 9.11], [4.61, 10.91, 9.75], [-1.53, 7.44, 10.15], [4.61, 13.38, 11.58], [4.61, 10.29, 11.58], [-1.54, 7.44, 13.02], [4.61, 10.9, 13.45], [3.07, 9.7, 14.09], [-1.54, 8.5, 14.73], [4.61, 11.96, 15.16], [-1.52, 6.02, 16.6], [-1.53, 9.1, 16.58], [4.62, 12.02, 17.94], [-1.55, 8.45, 18.54], [3.06, 9.71, 19.11], [4.61, 10.94, 19.64], [-1.46, 7.3, 20.28], [0.0, 1.05, 6.73], [0.0, 4.35, 6.71], [6.14, 7.09, 7.97], [0.0, 3.65, 8.42], [4.61, 4.85, 9.11], [6.14, 6.06, 9.75], [0.0, 2.59, 10.15], [6.14, 8.53, 11.58], [6.14, 5.44, 11.58], [-0.0, 2.59, 13.02], [6.14, 6.05, 13.45], [4.61, 4.85, 14.09], [-0.0, 3.65, 14.73], [6.14, 7.11, 15.16], [0.02, 1.16, 16.6], [-0.0, 4.26, 16.52], [6.13, 7.17, 17.94], [-0.01, 3.66, 18.47], [4.6, 4.87, 18.89], [6.12, 5.99, 19.55], [-0.26, 2.69, 20.23], [1.67, 8.24, 31.69], [3.69, 8.46, 29.82], [1.67, 8.24, 27.83], [3.72, 8.46, 25.9], [1.67, 8.19, 23.92], [3.27, 8.82, 21.19], [-0.56, 10.0, 31.69], [1.46, 10.22, 29.82], [-0.56, 10.0, 27.83], [1.47, 10.2, 25.79], [-0.66, 9.81, 23.91], [1.52, 10.36, 22.52], [2.09, 4.27, 31.69], [4.11, 4.49, 29.82], [2.09, 4.27, 27.83], [4.1, 4.54, 25.92], [2.07, 4.27, 23.87], [3.95, 4.39, 21.75], [-0.14, 6.03, 31.69], [1.88, 6.25, 29.82], [-0.14, 6.03, 27.83], [1.88, 6.26, 25.83], [-0.12, 6.01, 23.94], [1.78, 6.33, 22.02], [-2.38, 7.79, 31.69], [-0.35, 8.01, 29.82], [-2.38, 7.79, 27.83], [-0.36, 8.01, 25.93], [-2.39, 7.81, 23.93], [-0.04, 8.7, 21.11], [0.28, 2.06, 31.69], [2.3, 2.28, 29.82], [0.27, 2.06, 27.83], [2.3, 2.26, 25.82], [0.22, 2.07, 23.85], [2.46, 2.08, 22.11], [5.72, 8.68, 31.69], [0.07, 4.05, 29.82], [5.72, 8.68, 27.83], [0.09, 4.01, 25.89], [5.77, 8.7, 23.79], [0.18, 3.9, 21.73], [3.48, 10.44, 31.69], [5.51, 10.66, 29.82], [3.48, 10.44, 27.83], [5.55, 10.64, 25.84], [3.7, 10.35, 23.89], [-1.85, 6.08, 21.93], [6.14, 4.71, 31.69], [-2.59, 9.78, 29.82], [6.14, 4.71, 27.83], [-2.62, 9.78, 25.84], [6.04, 4.79, 23.83], [-2.7, 9.77, 21.97], [3.9, 6.47, 31.69], [5.93, 6.69, 29.82], [3.9, 6.47, 27.83], [5.9, 6.72, 25.84], [3.86, 6.49, 23.85], [5.62, 6.86, 21.8], [1.25, 12.2, 31.69], [3.28, 12.42, 29.82], [1.25, 12.2, 27.83], [3.26, 12.42, 25.84], [4.32, 2.75, 23.99], [3.26, 12.28, 21.99]], "relaxed_positions_A": [[1.54, 5.9, 6.73], [1.54, 9.2, 6.71], [0.0, 7.09, 7.97], [1.54, 8.5, 8.42], [-1.53, 4.85, 9.11], [0.0, 6.06, 9.75], [1.54, 7.44, 10.15], [0.0, 8.53, 11.58], [0.0, 5.44, 11.58], [1.54, 7.44, 13.02], [0.0, 6.05, 13.45], [-1.54, 4.85, 14.09], [1.54, 8.5, 14.73], [0.0, 7.11, 15.16], [1.53, 5.99, 16.61], [1.54, 9.11, 16.58], [0.04, 7.17, 18.02], [1.55, 8.44, 18.51], [-1.53, 4.96, 18.77], [0.04, 5.96, 19.73], [1.56, 7.41, 20.29], [3.07, 10.74, 6.73], [6.14, 4.35, 6.71], [1.54, 11.94, 7.97], [3.07, 13.35, 8.42], [0.0, 9.7, 9.11], [1.54, 10.91, 9.75], [3.07, 12.29, 10.15], [4.61, 3.68, 11.58], [1.54, 10.29, 11.58], [3.07, 12.29, 13.02], [1.54, 10.9, 13.45], [0.0, 9.7, 14.09], [3.07, 13.35, 14.73], [1.54, 11.96, 15.16], [3.06, 10.86, 16.61], [6.15, 4.28, 16.53], [1.53, 11.97, 18.02], [3.05, 13.31, 18.38], [0.05, 9.7, 19.12], [1.52, 10.98, 19.93], [3.12, 12.33, 20.08], [0.0, 10.74, 6.73], [3.07, 4.35, 6.71], [1.54, 2.24, 7.97], [3.07, 3.65, 8.42], [-3.07, 9.7, 9.11], [1.54, 1.21, 9.75], [3.07, 2.59, 10.15], [1.54, 3.68, 11.58], [-1.54, 10.29, 11.58], [3.07, 2.59, 13.02], [1.54, 1.2, 13.45], [0.0, 0.0, 14.09], [3.07, 3.65, 14.73], [1.54, 2.26, 15.16], [0.01, 10.85, 16.62], [3.08, 4.25, 16.53], [1.52, 2.3, 18.0], [3.07, 3.62, 18.44], [-0.04, 0.03, 19.05], [1.54, 1.18, 19.67], [3.0, 2.69, 20.2], [4.61, 5.9, 6.73], [4.61, 9.2, 6.71], [3.07, 7.09, 7.97], [4.61, 8.5, 8.42], [1.54, 4.85, 9.11], [3.07, 6.06, 9.75], [4.61, 7.44, 10.15], [3.07, 8.53, 11.58], [3.07, 5.44, 11.58], [4.61, 7.44, 13.02], [3.07, 6.05, 13.45], [1.54, 4.85, 14.09], [4.61, 8.5, 14.73], [3.07, 7.11, 15.16], [4.59, 6.02, 16.58], [4.58, 9.13, 16.54], [3.08, 7.19, 17.98], [4.63, 8.5, 18.44], [1.59, 4.94, 18.79], [3.11, 6.05, 19.68], [4.59, 7.54, 20.19], [-1.53, 5.9, 6.73], [-1.53, 9.2, 6.71], [4.61, 11.94, 7.97], [-1.53, 8.5, 8.42], [3.07, 9.7, 9.11], [4.61, 10.91, 9.75], [-1.53, 7.44, 10.15], [4.61, 13.38, 11.58], [4.61, 10.29, 11.58], [-1.54, 7.44, 13.02], [4.61, 10.9, 13.45], [3.07, 9.7, 14.09], [-1.54, 8.5, 14.73], [4.61, 11.96, 15.16], [-1.52, 6.02, 16.61], [-1.53, 9.11, 16.58], [4.6, 12.02, 17.95], [-1.54, 8.46, 18.52], [3.06, 9.72, 19.15], [4.67, 10.94, 19.68], [-1.38, 7.32, 20.28], [0.0, 1.05, 6.73], [0.0, 4.35, 6.71], [6.14, 7.09, 7.97], [0.0, 3.65, 8.42], [4.61, 4.85, 9.11], [6.14, 6.06, 9.75], [0.0, 2.59, 10.15], [6.14, 8.53, 11.58], [6.14, 5.44, 11.58], [0.0, 2.59, 13.02], [6.14, 6.05, 13.45], [4.61, 4.85, 14.09], [0.0, 3.65, 14.73], [6.14, 7.11, 15.16], [0.01, 1.18, 16.59], [-0.0, 4.25, 16.53], [6.13, 7.17, 17.96], [-0.01, 3.62, 18.52], [4.59, 4.89, 18.83], [6.05, 6.01, 19.56], [-0.22, 2.58, 20.31], [1.63, 8.34, 31.78], [3.66, 8.56, 29.9], [1.63, 8.34, 27.91], [3.68, 8.57, 25.96], [1.63, 8.29, 23.96], [3.39, 8.9, 21.26], [-0.6, 10.1, 31.78], [1.42, 10.32, 29.9], [-0.6, 10.1, 27.91], [1.43, 10.29, 25.87], [-0.69, 9.98, 23.94], [1.48, 10.42, 22.49], [2.05, 4.37, 31.78], [4.07, 4.59, 29.9], [2.05, 4.37, 27.91], [4.06, 4.62, 25.94], [2.02, 4.34, 23.92], [3.99, 4.55, 21.98], [-0.18, 6.13, 31.78], [1.84, 6.35, 29.9], [-0.18, 6.13, 27.91], [1.83, 6.37, 25.87], [-0.13, 6.11, 23.96], [1.77, 6.41, 22.06], [-2.41, 7.9, 31.78], [-0.39, 8.11, 29.9], [-2.42, 7.9, 27.91], [-0.41, 8.12, 25.99], [-2.42, 7.94, 23.93], [-0.07, 8.73, 21.16], [0.24, 2.16, 31.78], [2.26, 2.38, 29.9], [0.24, 2.16, 27.91], [2.25, 2.38, 25.91], [0.2, 2.17, 23.89], [2.45, 2.22, 22.05], [5.68, 8.78, 31.78], [0.03, 4.15, 29.9], [5.68, 8.78, 27.91], [0.05, 4.11, 25.93], [5.72, 8.8, 23.83], [0.1, 3.98, 21.73], [3.45, 10.54, 31.78], [5.47, 10.76, 29.9], [3.45, 10.54, 27.91], [5.53, 10.75, 25.87], [3.65, 10.48, 23.93], [-1.87, 6.19, 21.99], [6.1, 4.81, 31.78], [-2.62, 9.88, 29.9], [6.1, 4.81, 27.91], [-2.66, 9.88, 25.87], [6.04, 4.86, 23.9], [-2.71, 9.96, 21.98], [3.87, 6.57, 31.78], [5.89, 6.79, 29.9], [3.86, 6.57, 27.91], [5.85, 6.83, 25.88], [3.81, 6.6, 23.91], [5.56, 6.85, 21.89], [1.21, 12.3, 31.78], [3.24, 12.52, 29.9], [1.21, 12.3, 27.91], [3.23, 12.52, 25.91], [4.28, 2.76, 24.04], [3.24, 12.37, 21.98]], "largest_force_eV_per_A": 0.066}, "run_times": ["structure search with the learned potential PET-MAD and D3 (192 atoms): 536 s on 16 vCPUs (AMD EPYC).", "r²SCAN+rVV10 relaxation of a slab in our DFT code, 4 runs (126 to 192 atoms): 381 to 2,429 s each on 16 vCPUs (AMD EPYC).", "r²SCAN+rVV10 single point of a slab in our DFT code, 4 runs (126 to 192 atoms): 331 to 4,650 s each on 16 vCPUs (AMD EPYC).", "r²SCAN+rVV10 relaxation of a slab in our DFT code, 3 runs (66 to 192 atoms): 43 to 452 s each on 16 vCPUs (AMD EPYC).", "r²SCAN+rVV10 single point of a slab in our DFT code, 2 runs (66 atoms): 36 to 64 s each on 16 vCPUs (AMD EPYC, Intel Xeon).", "r²SCAN+rVV10 single point of a slab in our DFT code (192 atoms): 172 s on 60 vCPUs (Intel Xeon)."]}